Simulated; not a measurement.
{"property": "core-level binding energies and their shifts (XPS)", "surface": "bare MgO(100)", "species": "SiH2Cl2 (dichlorosilane), adsorbed whole. Its Si is bonded to 1 O of the surface; 2 of its Cl are each bonded to 1 Mg of the surface. Within the slab 1 Mg–O bond opened.", "structure_from": "r²SCAN+rVV10 in our DFT code relaxed it, after a search with a learned potential. It's the lowest structure found in which the adsorbate stays whole, and its reactions, which may lead lower, weren't searched for. In that functional it lies at -1.45 eV from the clean slab and the free adsorbate.", "series": ["Core levels after adsorption of the chlorosilanes on bare MgO(100), changing the number of Cl", "Core levels after adsorption of the disubstituted silanes, SiH2X2, on bare MgO(100), changing the group X", "Core levels after adsorption of SiH2Cl2 on bare oxides, changing the oxide"], "slab": "The slab was cut from the bulk crystal, with 3 planes, of which the lowest is held. Its back is bare and relaxed. Here its cell has 48 Mg, 48 O, Si, 2 H and 2 Cl in all, on 1.41 nm², which makes 0.71 of the added species per nm².", "definition": "A binding energy is the energy that takes one electron out of that atom's core shell, with the other electrons relaxed and the nuclei held, as in the main line of an X-ray photoelectron spectrum (XPS). It counts from the clean face's vacuum level, with the substrate's own lines held where they are on the clean face, as spectra are aligned in practice. A measured spectrum counts from the sample's Fermi level, and so lies several eV lower, so it's the distances between the lines here, the substrate's included, that compare with one. A shift is this line less the other, so that a positive one is a higher binding energy. Its initial-state part is the change in the depth of the shell's Kohn–Sham level without a hole, and its final-state part is the rest, which is negative where the hole is better screened. Satellites, multiplets and vibrations are left out.", "method": "Plane-wave PAW DFT in VASP 6.6.1, in r²SCAN, HSE06 and PBEsol, all on that one structure, with a cutoff of 450 eV, real-space projectors, Gaussian smearing of 0.05 eV, the Γ point, and the Coulomb kernel cut off across the vacuum. The PAW files are Mg_GW, O, Si_GW, H and Cl_GW. Each energy is the difference of two self-consistent total energies, with and without the hole (ΔSCF). The hole is spherical and has no spin, and the rest of the core is frozen. The runs have no spin. The electron leaves the slab. Our own classical correction turns the thin slab, with a hole in every cell, into a thick solid with one hole. It treats the hole as a charge in a layered dielectric (after Komsa and Pasquarello, Phys. Rev. Lett. 110, 095505, 2013), whose permittivity is the slab's own answer to a field in r²SCAN. With a hole the bands' fillings are held, with few or no empty bands, so VASP's warnings of too few bands and of their order are expected. The energy is minimised until a step gains under 3 meV, or for at most 16 steps (twice, if those still gain over 30), in PBEsol from the ground state's orbitals, and then in each other functional from the last one's. That aims at the state which grows out of the ground state, though where the hole pulls an empty level down, electrons can drift into it. Charges are Bader's, from critic2, and count the hole's own. They're only a rough guide to a shift, since a hole makes its atom's basin swell, and the border between two atoms of one element moves easily. So a species' gain of Bader electrons overstates what the hole draws from the slab, most of all where its atom is bonded to the surface. A bond here is a distance within about 0.4 Å of the sum of two covalent radii.", "scale": "The calculation gives only differences, so each functional is made to match one measured line of each element, which no shift depends on: Si 2p3/2 at 107.1 eV in SiH4 gas (our estimate from the 107.3 eV that Ozaki et al., 2016 give for Si 2p, which we take for the doublet's centre); Cl 2p3/2 at 207.39 eV in HCl gas (as given by Beach, 1985); Mg 2p3/2 at 49.5 eV from the Fermi level in magnesium (as given by the X-Ray Data Booklet), with HSE06 made to match r²SCAN on MgCp2 gas instead; O 1s at 539.9 eV in H2O gas (as given by Ozaki et al., 2016). ", "known_errors": "Our lab check was on OH, water and small molecules on oxides, half of them on TiO₂. r²SCAN missed 14 measured shifts between two lines of one element in one sample by 0.30 eV on average, or 11% of their mean size (HSE06 by 0.31 eV and PBEsol by 0.29 eV), and by 1.1 at most, and had the right sign in 14 of the 14 of 0.2 eV or more. It missed 4 distances between lines of unlike elements by 0.34 eV on average, or 0.16% (HSE06 by 0.26 eV and PBEsol by 0.53 eV), and by 0.5 at most. That met our own marks. It had no case like this one, with such a species on this sort of substrate, so these values' errors may be larger. The scale of Mg is set in a metallic crystal, and carries over to other materials less well. On such scales r²SCAN's binding energies of gases were off from measurements by -0.1 to +0.1 eV for Sn, -1.2 to -0.3 eV for Ti, -1.1 to -0.3 eV for Cr, +0.3 to +0.4 eV for Fe and +0.2 to +0.9 eV for Co (at most 0.3%), and no other element was tested. A distance between such a line and another element's has that error too, and shifts between like compounds should be surer. On the molecules by which we chose the PAW files, r²SCAN's shifts differed on average from those of all-electron PySCF, whose whole core relaxes, by 0.18 eV for Si (7%; 6 molecules; 0.11 eV in the final-state part alone), 0.09 eV for Cl (3%; 7 molecules; 0.03 eV in the final-state part alone), 0.29 eV for Mg (12%; 4 molecules; 0.07 eV in the final-state part alone) and 0.03 eV for O (2%; 8 molecules; 0.05 eV in the final-state part alone). In tests on a few insulators and semiconductors, a line moved by 0.03 eV on average and 0.16 at most with the holes twice as far apart, at the same coverage (21 holes, in PBEsol); by 0.03 eV on average and 0.10 at most with a thicker slab (9 holes, in PBEsol); by 0.01 eV on average and 0.08 at most with a finer k-mesh (15 holes, in PBEsol); by 0.03 eV on average and 0.13 at most with a cutoff of 600 eV and exact projectors (9 holes, in r²SCAN). Between our thin slabs of one compound, the distance of the substrate's own lines from each other varies by up to about 0.4 eV (0.7 in SrTiO₃). No shift of a surface species from a free molecule was checked against measurements, and such a one also has the error of the face's vacuum level. The lines are for this coverage, and include the field of the species in the other cells. In three PBEsol tests outside metals, a quarter of the coverage moved a line by 0.14 to 0.37 eV, or 14 to 27% of the species' change to the vacuum level. A line also depends on its structure: bonds 0.02 Å shorter moved one molecule's Hf 4f by 0.22 eV.", "substrate": {"about": "Its own lines are of a hole on one atom near the clean slab's middle, which is only 2 Å under its outermost atoms, moved by their initial-state shifts to the mean of that element's atoms there.", "binding_energy_eV": {"Mg 2p3/2": {"r²SCAN": 53.14, "HSE06": 53.14, "PBEsol": 53.01}, "O 1s": {"r²SCAN": 533.87, "HSE06": 533.69, "PBEsol": 534.04}}, "electronic_permittivity_in_the_slab's_middle_in_r²SCAN": 3.1, "change_of_the_vacuum_level_from_the_clean_face's_in_r²SCAN_eV": 0.94}, "lines": [{"line": "Si 2p3/2", "atom": "Si1", "which_is": "Si in SiH2Cl2, bonded to 2 H and 2 Cl, and to O of the surface", "atoms_like_it_with_itself": 1, "bond_lengths_ang": {"H": [1.48, 1.48], "Cl": [2.31, 2.31], "surface O": [1.68]}, "height_over_the_clean_face's_outermost_heavy_atom_ang": 2.2, "binding_energy_eV": {"r²SCAN": 106.31, "HSE06": 106.34, "PBEsol": 106.18}, "shifts": [{"from": "free SiH2Cl2's Si bonded to 2 H and 2 Cl", "eV": {"r²SCAN": -2.54, "HSE06": -2.55, "PBEsol": -2.56}, "initial-state_part_in_r²SCAN_eV": -1.36, "final-state_part_in_r²SCAN_eV": -1.18}], "in_r²SCAN": {"bader_charge_without_and_with_the_hole_e": [2.79, 2.17], "species'_gain_of_bader_electrons_with_the_hole": 0.3, "correction_for_the_hole's_images_already_included_eV": 2.17}}, {"line": "Cl 2p3/2", "atom": "Cl2", "which_is": "Cl in SiH2Cl2, bonded to Si, and to Mg of the surface", "atoms_like_it_with_itself": 2, "bond_lengths_ang": {"Si": [2.31], "surface Mg": [2.49]}, "height_over_the_clean_face's_outermost_heavy_atom_ang": 2.6, "binding_energy_eV": {"r²SCAN": 203.02, "HSE06": 202.94, "PBEsol": 203.06}, "shifts": [{"from": "free SiH2Cl2's Cl bonded to Si", "eV": {"r²SCAN": -3.43, "HSE06": -3.5, "PBEsol": -3.39}, "initial-state_part_in_r²SCAN_eV": -2.15, "final-state_part_in_r²SCAN_eV": -1.28}], "in_r²SCAN": {"bader_charge_without_and_with_the_hole_e": [-0.81, -0.02], "species'_gain_of_bader_electrons_with_the_hole": 0.13, "correction_for_the_hole's_images_already_included_eV": 2.22}}, {"line": "Mg 2p3/2", "atom": "Mg3", "which_is": "surface Mg bonded to 5 O, and to Cl of the species", "atoms_like_it_with_itself": 2, "bond_lengths_ang": {"O": [2.01, 2.11, 2.11, 2.17, 2.28], "species Cl": [2.49]}, "height_over_the_clean_face's_outermost_heavy_atom_ang": 0.1, "binding_energy_eV": {"r²SCAN": 53.87, "HSE06": 53.91, "PBEsol": 53.71}, "shifts": [{"from": "the substrate's own line", "eV": {"r²SCAN": 0.73, "HSE06": 0.76, "PBEsol": 0.7}, "initial-state_part_in_r²SCAN_eV": 0.56, "final-state_part_in_r²SCAN_eV": 0.17}], "in_r²SCAN": {"bader_charge_without_and_with_the_hole_e": [1.68, 2.27], "correction_for_the_hole's_images_already_included_eV": 1.95}}, {"line": "O 1s", "atom": "O4", "which_is": "surface O bonded to 4 Mg, and to Si of the species", "atoms_like_it_with_itself": 1, "bond_lengths_ang": {"Mg": [2.27, 2.27, 2.28, 2.28], "species Si": [1.68]}, "height_over_the_clean_face's_outermost_heavy_atom_ang": 0.5, "binding_energy_eV": {"r²SCAN": 535.87, "HSE06": 535.72, "PBEsol": 535.9}, "shifts": [{"from": "the substrate's own line", "eV": {"r²SCAN": 2.0, "HSE06": 2.03, "PBEsol": 1.86}, "initial-state_part_in_r²SCAN_eV": 2.0, "final-state_part_in_r²SCAN_eV": 0.0}], "in_r²SCAN": {"bader_charge_without_and_with_the_hole_e": [-1.69, -0.98], "correction_for_the_hole's_images_already_included_eV": 2.04}}, {"line": "Mg 2p3/2", "atom": "Mg5", "which_is": "surface Mg bonded to 5 O", "atoms_like_it_with_itself": 1, "bond_lengths_ang": {"O": [2.03, 2.06, 2.06, 2.07, 2.07]}, "height_over_the_clean_face's_outermost_heavy_atom_ang": -2.2, "binding_energy_eV": {"r²SCAN": 53.63, "HSE06": 53.64, "PBEsol": 53.47}, "shifts": [{"from": "the substrate's own line", "eV": {"r²SCAN": 0.49, "HSE06": 0.5, "PBEsol": 0.47}, "initial-state_part_in_r²SCAN_eV": 0.49, "final-state_part_in_r²SCAN_eV": 0.0}], "in_r²SCAN": {"bader_charge_without_and_with_the_hole_e": [1.66, 2.26], "correction_for_the_hole's_images_already_included_eV": 1.79}}], "agreement_of_the_functionals": {"shifts_whose_sign_they_agree_on": 5, "shifts_whose_sign_they_disagree_on": 0, "their_mean_span": "0.08 eV, or 4% of the shifts' mean size"}, "clean_face's_top_atoms'_binding_energies_in_r²SCAN_eV": ["O bonded to 5 Mg, 0.0 Å deep: 533.71", "Mg bonded to 5 O, 0.0 Å deep: 53.87"], "structure": {"about": "In Å, with z along the outward normal. The atoms with lines are numbered, and the rest of the species and the slab's nearest atoms follow.", "cell_ang": [[11.866, 0.0, 0.0], [0.0, 11.866, 0.0], [0.0, 0.0, 17.0]], "atoms": ["Si1 0.00 0.00 0.00", "Cl2 -1.61 -1.61 0.37", "Mg3 1.58 1.58 -2.12", "O4 0.00 0.00 -1.68", "Mg5 0.00 0.00 -4.43", "H 0.98 -0.98 0.53", "H -0.98 0.97 0.53", "Cl 1.61 1.61 0.37", "O 3.00 3.00 -2.27", "O 0.00 0.00 -6.45", "O -1.46 -1.45 -4.29", "O 1.46 1.46 -4.29", "O -1.46 1.46 -4.30", "O 1.46 -1.46 -4.30", "O -0.02 2.96 -2.24", "O 2.96 -0.02 -2.24", "Mg -1.56 1.56 -2.22", "Mg 1.56 -1.56 -2.22", "Mg -1.58 -1.58 -2.12", "Mg 4.46 1.49 -2.25", "Mg 1.49 4.46 -2.25", "Mg -1.48 -1.48 -6.41", "Mg -1.48 1.48 -6.41", "Mg 1.48 -1.48 -6.41", "Mg 1.48 1.48 -6.41", "Mg 2.97 2.97 -4.33", "Mg -2.96 0.00 -4.31", "Mg 0.01 2.97 -4.31", "Mg -0.01 -2.96 -4.31", "Mg 2.96 0.01 -4.31", "O -2.96 0.02 -2.24", "O 0.02 -2.96 -2.24"]}, "run_times": ["the ground state of a slab in VASP, in PBEsol and then r²SCAN and then HSE06, with its answer to a field (101 atoms): 413 s on 16 vCPUs (Intel Xeon).", "a core hole of a slab in VASP, in PBEsol and then r²SCAN and then HSE06, 5 runs (101 atoms): 219 to 429 s each on 16 vCPUs (AMD EPYC, Intel Xeon)."]}